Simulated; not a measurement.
{"formula": "Hf2FeCo3", "space_group": "R-3m", "property": "electric field gradients and quadrupole couplings", "method": {"name": "r²SCAN", "program": "dft", "known_error": "In our tests on 74 crystals, none a known magnet or with a U, 83 quadrupole couplings lay typically 10% from the measured ones, but small ones can be far off, and in four salts with nearly degenerate d orbitals Fe's Mössbauer splittings were mostly 1.6 to 3 times too large."}, "notes": ["The gradients are for atoms at rest. Vzz is the tensor's principal value of largest size. A coupling is the size of eQVzz/h, for the isotope's tabulated quadrupole moment Q (Stone, IAEA, INDC(NDS)-0833, 2021).", "Spin–orbit coupling is left out, which can move the gradients at and beside Hf. In our tests it moved some heavy elements' by next to nothing, and Bi's in Bi₂Se₃ by over half.", "The gradients are those of the magnetic state, whose order, uneven filling of the orbitals or slight distortion can give a site a gradient or an asymmetry that the structure's symmetry forbids. Where it makes a site's atoms differ, the largest is given. An NQR line leaves out the hyperfine field of that order, which would split it.", "The remaining notes are on the crystal's structure and ground state.", "r²SCAN puts the magnetic metals Cr, Fe and Co too low in energy beside many of their compounds, so one that has been made can seem unstable, most of all where that element is among its competing phases.", "r²SCAN can give a metal moments that are too large, or that the real one lacks, and can choose the wrong order."], "caution": "Some of these results are doubtful; see the notes after them.", "values": {"sites": {"Hf": {"Vzz_1e21_V_per_m2": 1.96, "asymmetry": 0.0, "isotope": "177Hf", "quadrupole_coupling_size_MHz": 160, "highest_NQR_line_MHz": 34.3}, "Fe": {"Vzz_1e21_V_per_m2": -1.34, "asymmetry": 0.0}, "Co": {"Vzz_1e21_V_per_m2": -3.74, "asymmetry": 0.28, "Vzz_axis": "at 17° to its shortest bond (to Fe)", "isotope": "59Co", "quadrupole_coupling_size_MHz": 37.9, "highest_NQR_line_MHz": 8.07}}}, "structure": {"cell": {"a": 4.953, "c": 11.766}, "sites": [["Hf", "6c", 0, 0, 0.3735], ["Fe", "3a", 0, 0, 0], ["Co", "9d", 0.5, 0, 0.5]], "relaxed_in": "r²SCAN", "starting_structure": "a calculated one from the Alexandria database"}, "ground_state": {"method": "r²SCAN", "program": "dft", "energy_above_hull_meV_per_atom": 71, "magnetic_order": "ferromagnetic"}, "notes_on_the_results": {"notes": ["By Löwdin's projections, Co's d orbitals hold 7.78 electrons, and dxy + dx²−y² − (dxz + dyz)/2 − dz² is −0.01, with z along the axis of Vzz. These counts move charge from anions to cations, so they compare only between sites with like neighbours, and to about 0.03 electron. A positive imbalance makes Vzz more positive, but uneven p orbitals, which aren't counted, often outweigh it.", "At Hf and Fe, a coarser mesh of k-points may change the gradient by up to a quarter, or by 0.04 × 10²¹ V/m² where it is small."]}, "run_times": {"this_property": ["r²SCAN single point with electric field gradients, 2 runs (6 atoms, spin-polarised): 43 s (13×13×13 k-mesh) and 85 s (17×17×17 k-mesh) on 16 vCPUs (AMD EPYC).", "r²SCAN single point (6 atoms, 10×10×10 k-mesh, spin-polarised): 76 s on 4 vCPUs (AMD EPYC).", "Together these used 39 vCPU-minutes."]}}